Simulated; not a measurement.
{"formula": "K3YF6", "space_group": "P2_1/c", "property": "relaxed structure and ground state", "method": {"name": "BLYP", "program": "dft", "in_general": "The crystal is relaxed with density functional theory in a plane-wave PAW code, using BLYP, a GGA functional, with spin. DFT starts from a learned potential's guess (PET-MAD or PET-OMat) where that lies near the starting structure, and from the starting structure too where the guess goes far. A few collinear magnetic orders are tried wherever a moment survives, and the relaxation keeps the starting symmetry unless such an order lowers it. All this is at 0 K, for perfectly ordered crystals, without zero-point energy, spin–orbit coupling, a Hubbard U or long-range dispersion forces."}, "values": {"volume_Å3_per_atom": 19.98, "density_g_per_cm3": 2.66, "formation_energy_eV_per_atom": -3.476, "band_gap_eV": 6.39, "least_direct_gap_eV": 6.46, "magnetic_order": "none"}, "structure": {"cell": {"a": 6.453, "b": 6.687, "c": 11.211, "beta": 124.31}, "sites": [["K", "2a", 0, 0, 0], ["K", "4e", 0.2251, 0.0484, 0.7407], ["Y", "2d", 0.5, 0, 0.5], ["F", "4e", 0.1749, 0.1767, 0.4533], ["F", "4e", 0.2534, 0.7337, 0.4227], ["F", "4e", 0.395, 0.0653, 0.2794]], "relaxed_in": "BLYP", "starting_structure": "a calculated one from the Materials Project", "before_relaxation": {"space_group": "P2_1/c", "cell": {"a": 6.282, "b": 6.567, "c": 10.779, "beta": 124.17}, "sites": [["K", "2a", 0, 0, 0], ["K", "4e", 0.2237, 0.0563, 0.7431], ["Y", "2d", 0.5, 0, 0.5], ["F", "4e", 0.1695, 0.1776, 0.4501], ["F", "4e", 0.252, 0.7318, 0.4235], ["F", "4e", 0.3944, 0.0634, 0.2741]]}}, "notes_on_the_results": {"notes": ["Relaxed K₃YF₆: space group P2_1/c, 20 atoms in the primitive cell, 19.98 Å³ per atom, 2.66 g/cm³", "Neighbours: K1 has 6 F (2 at 2.62, 2 at 2.73 and 2 at 2.74 Å) [KF₆ octahedron, angles 82 to 98°]. K2 has 7 F at 2.69 to 3.17 Å [1 more F at 3.58 Å]. Y has 6 F (2 at 2.20 and 4 at 2.21 Å) [YF₆ octahedron]. F1 has 1 Y at 2.20 Å and 4 K (1 at 2.62, 1 at 2.71 and 2 at 3.17 Å). F2 has 1 Y at 2.21 Å and 3 K (1 at 2.71, 1 at 2.73 and 1 at 2.94 Å). F3 has 1 Y at 2.21 Å and 3 K (1 at 2.69 and 2 at 2.74 Å). The shortest K–K distance is 3.75 Å and K–Y 3.86 Å.", "Formation energy: −3.476 eV per atom, from bcc K (space group Im-3m), hcp Y (space group P6_3/mmc) and F₂ molecules.", "Magnetism: no moments survive from a start with parallel spins.", "Band gap (BLYP): 6.39 eV, indirect, from the zone-boundary point k = (0.5, 0, 0) to Γ. The least direct gap is 6.46 eV, at Γ. Here k is in the reciprocal axes of the conventional cell."]}, "run_times": {"this_calculation": ["BLYP single point, 2 runs (20 atoms): 9 s (24 k-points, spin-polarised) and 12 s (96 k-points) on 4 vCPUs (AMD EPYC).", "BLYP relaxation (20 atoms, 24 k-points, 6 steps): 11 s on 4 vCPUs (AMD EPYC).", "BLYP single point with band energies (20 atoms, 24 k-points, bands at 79 k-points): 7 s on 16 vCPUs (AMD EPYC).", "BLYP single point with band energies (20 atoms, 24 k-points, bands at 36 k-points): 12 s on 4 vCPUs (AMD EPYC).", "Together these used 4.8 vCPU-minutes."]}}